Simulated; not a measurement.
{"formula": "MgHgTe2", "space_group": "P-4m2", "property": "Seebeck coefficient against doping and temperature", "of": {"carriers": "holes"}, "method": {"name": "Boltzmann equation at a constant relaxation time, on r²SCAN's bands with spin–orbit coupling and without rVV10", "program": "The DFT code and BoltzTraP2 26.3.1", "known_error": "In our tests on 18 doped crystals with gaps under 1 eV in r²SCAN, it missed 76 measured coefficients by 24 μV/K in the median, and nine in ten by under 100."}, "notes": ["BoltzTraP2 interpolated the bands from 136 k-points that symmetry leaves distinct, and misses further points near the edges by about 1 meV.", "Each mass is that of one parabolic band with as many holes and the same conductivity or Seebeck coefficient. Those are of the holes alone, and count the undoped crystal's own among them.", "The values without an axis are for grains of all orientations side by side.", "While one sign of carrier conducts, the coefficient depends on how the relaxation time changes with energy, and not on its length. The second set of values has scattering in proportion to the density of states, which in doped crystals missed measurements by more, nearly always falling short, and sometimes had the wrong sign.", "Doping only moves the Fermi level in the static crystal's bands, which is crude at 10²¹ per cm³. Phonon drag and polarons are left out, and whether the crystal can be so doped or so heated isn't calculated.", "The remaining notes are on the crystal's structure and ground state.", "Without spin–orbit coupling, a narrow gap in r²SCAN+rVV10 of a compound of Sb, Te, Hg or Tl can be too wide as well as too narrow.", "With spin–orbit coupling a gap in r²SCAN+rVV10 is usually too narrow, so it needn't be nearer the real one than the gap without."], "caution": "Some of these results are doubtful; see the notes after them.", "values": {"net_doping_per_cm3": [1e+18, 1e+19, 1e+20, 1e+21], "seebeck_coefficient_microvolt_per_K": {"300 K": [470, 283, 126, 37], "600 K": [586, 390, 205, 75], "900 K": [527, 450, 260, 109]}, "seebeck_coefficient_with_scattering_by_density_of_states_microvolt_per_K": {"300 K": [349, 176, 78, 12], "600 K": [489, 301, 138, 27], "900 K": [-262, 340, 185, 46]}, "seebeck_coefficient_by_axis_microvolt_per_K": {"a": {"300 K": [465, 280, 127, 37], "600 K": [585, 389, 205, 75], "900 K": [524, 451, 262, 112]}, "c": {"300 K": [484, 292, 126, 37], "600 K": [588, 391, 204, 73], "900 K": [533, 448, 258, 101]}}, "conductivity_over_relaxation_time_1e18_per_ohm_m_s": {"300 K": [0.043, 0.42, 4.0, 33], "600 K": [0.039, 0.39, 3.8, 32], "900 K": [0.041, 0.37, 3.6, 31]}, "conductivity_over_relaxation_time_by_axis_1e18_per_ohm_m_s": {"a": {"300 K": [0.046, 0.44, 4.2, 35], "600 K": [0.041, 0.41, 4.0, 34], "900 K": [0.043, 0.39, 3.8, 33]}, "c": {"300 K": [0.037, 0.37, 3.7, 30], "600 K": [0.036, 0.35, 3.5, 29], "900 K": [0.037, 0.33, 3.3, 28]}}, "undoped_seebeck_coefficient_microvolt_per_K": {"600 K": -488, "900 K": -324}, "undoped_seebeck_coefficient_with_scattering_by_density_of_states_microvolt_per_K": {"600 K": -682, "900 K": -450}, "undoped_seebeck_coefficient_by_axis_microvolt_per_K": {"a": {"600 K": -495, "900 K": -329}, "c": {"600 K": -468, "900 K": -311}}, "undoped_conductivity_over_relaxation_time_1e18_per_ohm_m_s": {"600 K": 0.0012, "900 K": 0.031}, "undoped_conductivity_over_relaxation_time_by_axis_1e18_per_ohm_m_s": {"a": {"600 K": 0.0013, "900 K": 0.034}, "c": {"600 K": 0.001, "900 K": 0.027}}, "undoped_carriers_of_each_sign_per_cm3": {"600 K": 4700000000000000.0, "900 K": 1.4e+17}, "fermi_level_below_the_valence_band_top_eV": {"300 K": [-0.06, 0.0, 0.09, 0.33], "600 K": [-0.2, -0.08, 0.06, 0.31], "900 K": [-0.37, -0.19, 0.01, 0.29]}, "conductivity_mass_in_electron_masses": {"300 K": [0.66, 0.67, 0.7, 0.85], "600 K": [0.72, 0.72, 0.74, 0.87], "900 K": [0.77, 0.77, 0.78, 0.9]}, "seebeck_mass_in_electron_masses": {"300 K": [0.84, 0.89, 1.0, 1.2], "600 K": [1.0, 1.0, 1.1, 1.3], "900 K": [1.1, 1.1, 1.1, 1.3]}, "highest_power_factor_over_relaxation_time_1e10_W_per_m_K2_s": {"300 K": 6.4, "600 K": 19, "900 K": 37}, "doping_at_that_power_factor_per_cm3": {"300 K": 1e+20, "600 K": 3e+20, "900 K": 1e+21}, "seebeck_coefficient_at_that_power_factor_microvolt_per_K": {"300 K": 120, "600 K": 123, "900 K": 109}, "gap_of_these_bands_eV": 0.81}, "structure": {"cell": {"a": 4.606, "c": 6.416}, "sites": [["Mg", "1a", 0, 0, 0], ["Hg", "1c", 0.5, 0.5, 0.5], ["Te", "2g", 0, 0.5, 0.2432]], "relaxed_in": "r²SCAN+rVV10", "starting_structure": "a calculated one from the Open Quantum Materials Database"}, "ground_state": {"method": "r²SCAN+rVV10", "program": "dft", "energy_above_hull_meV_per_atom": 15, "magnetic_order": "none"}, "notes_on_the_results": {"notes": ["The undoped crystal's own electrons and holes change the coefficient by 10 μV/K or more up to 10¹⁸ per cm³ at 900 K, and the second set's often at heavier doping and lower temperature too. Those values hang on the gap, and on giving electrons and holes the same relaxation time. r²SCAN usually makes a gap too narrow. HSE06 gives these bands a gap of 1.13 eV.", "The bands have a gap of 0.81 eV, against a gap of 1.05 eV without spin–orbit coupling.", "Within 0.3 eV of their top, the valence bands have maxima at Γ (one valley) and at Γ (one valley, 0.05 eV lower).", "The undoped values hang on the gap, and the coefficient above all on the assumption that electrons and holes have the same relaxation time. At 600 K they hold only for a perfect crystal, since a real one's defects can outnumber so few carriers. At 300 K the gap is too wide for the sums to give them.", "The highest power factor is sought among the dopings of 10¹⁷ to 10²¹ per cm³ that give the coefficient the carriers' own sign, and leave the Fermi level within 0.5 eV of the gap. At 900 K it is still rising at one of those limits."]}, "run_times": {"this_property": ["r²SCAN single point, 2 runs (4 atoms): 7 s (64 k-points) and 11 s (256 k-points) on 4 vCPUs (AMD EPYC).", "r²SCAN single point with band energies, 2 runs (4 atoms, 64 k-points): 6 s (bands at 3 k-points) and 11 s (bands at 66 k-points) on 4 vCPUs (AMD EPYC).", "r²SCAN+SOC single point with band energies, 3 runs (4 atoms, 64 k-points): from 12 s (bands at 15 k-points) to 18 s (bands at 39 k-points) on 4 vCPUs (AMD EPYC), summing to 46 s.", "r²SCAN+SOC single point with band energies (4 atoms, 64 k-points, bands at 72 k-points): 11 s on 16 vCPUs (AMD EPYC).", "BoltzTraP2, band interpolation and Boltzmann transport (4 atoms, 8 bands, 136 irreducible k-points): 8 s on 4 vCPUs (AMD EPYC).", "BoltzTraP2, band interpolation and search for valleys (4 atoms, 8 bands, 136 irreducible k-points): 9 s on 4 vCPUs (AMD EPYC).", "Together these used 9.5 vCPU-minutes."]}}